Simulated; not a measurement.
{"formula": "SrAl2O4", "space_group": "Ama2", "property": "large polarons", "method": {"name": "r²SCAN, by Fröhlich's model and Feynman's solution of it, from the band masses, the Born charges and the vibrations at Γ", "program": "dft", "known_error": "In our tests on six simple semiconductors and halides, the electrons' coupling lay within 20% of the value that follows from measurements in five (listed by Devreese, arXiv:cond-mat/0004497) and was half of it in CuCl (whose measured phonon we took from memory), and holes, edges of d or f bands and compounds of Pb, Bi or Po weren't tested."}, "notes": ["The remaining notes are on the crystal's structure and ground state.", "The gap in r²SCAN is typically 20 to 30% too narrow, by our tests."], "caution": "The crystal's structure or ground state is in some doubt; see the notes after the results.", "structure": {"cell": {"a": 8.49, "b": 8.859, "c": 5.127}, "sites": [["Sr", "4b", 0.25, 0.0043, 0], ["Al", "8c", 0.054, 0.1744, 0.4664], ["O", "4a", 0, 0, 0.3334], ["O", "4b", 0.25, 0.2033, 0.3744], ["O", "8c", 0.0449, 0.1774, 0.8085]], "relaxed_in": "r²SCAN", "starting_structure": "a calculated one from the Open Quantum Materials Database"}, "values": {"electron_frohlich_coupling": null, "electron_polaron_binding_meV": null, "electron_polaron_mass_m_e": null, "hole_frohlich_coupling": null, "hole_polaron_binding_meV": null, "hole_polaron_mass_m_e": null, "mean_longitudinal_polar_phonon_meV": null}, "ground_state": {"method": "r²SCAN", "program": "dft", "energy_above_hull_meV_per_atom": 15, "magnetic_order": "none"}, "notes_on_the_results": {"notes": ["A vibration at Γ is too near zero to tell whether the crystal would distort. It lies at 22i cm⁻¹, and its kinetic energy is 68% O, 21% Al and 11% Sr. The model can't be solved with that vibration. ε∞, which doesn't depend on the vibrations, is 2.75.", "The remaining notes are on the crystal's structure and ground state.", "The crystal lies 15 meV per atom above another structure of this formula, a measured one (COD 2002284) in space group P2_1."]}, "run_times": {"this_property": ["r²SCAN DFPT Γ-point phonons, permittivity and Born charges with their ground state (14 atoms, 48 k-points, further k-points of its own for the field's response): 27 s on 16 vCPUs (AMD EPYC).", "r²SCAN single point with band energies, 4 runs (14 atoms, 48 k-points): from 9 s (bands at 15 k-points) to 15 s (bands at 56 k-points) on 4 vCPUs (AMD EPYC), summing to 46 s.", "Together these used 10 vCPU-minutes."]}}